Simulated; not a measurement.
{"formula": "SrSn4Se6", "space_group": "P1", "property": "refractive index and optical absorption", "method": {"name": "r²SCAN+rVV10 by independent particles, moved to HSE06's gap, without excitons, local fields, phonons or spin–orbit coupling", "program": "dft", "known_error": "In our tests on 54 crystals with direct gaps over 1.2 eV, it missed the refractive index measured below the gap by 3% on average, while Abbe numbers were about a quarter too high, and absorption near the edge was often only half the measured."}, "notes": ["The onsets share the error of HSE06's gap. In our tests on 150 semiconductors to which it gave 1 to 4 eV, HSE06 missed the measured gap by 0.3 eV on average, and was up to about 1 eV too narrow in ionic ones.", "Coordinates of k are in the reciprocal axes of the conventional cell."], "caution": "The crystal's structure or ground state is in some doubt; see the notes after the results.", "structure": {"cell": {"a": 6.179, "b": 6.301, "c": 9.284, "alpha": 73.21, "beta": 72.16, "gamma": 77.13}, "sites": [["Sr", "1a", 0, 0, 0], ["Sn", "1a", 0.3205, 0.7308, 0.3379], ["Sn", "1a", 0.4129, 0.2918, 0.6965], ["Sn", "1a", 0.8145, 0.6858, 0.7614], ["Sn", "1a", 0.9607, 0.3445, 0.3139], ["Se", "1a", 0.046, 0.496, 0.9907], ["Se", "1a", 0.2864, 0.7515, 0.6184], ["Se", "1a", 0.4747, 0.9706, 0.0785], ["Se", "1a", 0.5002, 0.3148, 0.3724], ["Se", "1a", 0.8498, 0.2819, 0.6992], ["Se", "1a", 0.8911, 0.7723, 0.3525]], "relaxed_in": "r²SCAN+rVV10", "starting_structure": "a calculated one from the Alexandria database"}, "values": {"refractive_index_at_long_wavelengths": 3.12, "electronic_permittivity": 9.73, "refractive_index_at_589_nm": 4.01, "refractive_index_at_589_nm_by_polarisation": {"at 19° from b": 3.58, "at 7° from a": 3.82, "nearly perpendicular to the ab plane": 4.58}, "birefringence_at_long_wavelengths": 0.253, "birefringence_at_589_nm": 0.992, "abbe_number": null, "onset_of_direct_absorption_at_1_per_μm_eV": 1.67, "onset_above_band_gap_eV": 0.29, "onset_of_direct_absorption_at_10_per_μm_eV": 2.04, "direct_absorption_at_589_nm_per_μm": 13, "efficiency_of_an_ideal_solar_cell_0.5_μm_thick_by_direct_absorption_percent": 23.1}, "ground_state": {"method": "r²SCAN+rVV10", "program": "dft", "energy_above_hull_meV_per_atom": 90, "magnetic_order": "none"}, "notes_on_the_results": {"notes": ["Every transition is moved up by 0.26 eV, which makes the least direct gap 1.60 eV, as in HSE06. The band gap in HSE06 is 1.38 eV, and without phonons nothing is absorbed between the two.", "The transition across r²SCAN+rVV10's least direct gap, at the zone-boundary point k = (0.5, 0.5, 0), is weak: its Kane energy 2|p|²/m is 0.79 eV, as a mean over polarisations. The first transition at that point whose mean Kane energy is 1 eV or more lies 0.98 eV higher.", "Some polarisation reaches 1 per μm at 1.61 eV, and at 1.80 eV all of them do, a spread of 0.19 eV. The first polarisation lies at 46° from b and the last at 21° from a, 71° apart.", "Up to 9 eV, the mean ε₂, smoothed by 0.1 eV, has a peak of 12 at 4.0 eV.", "Light of 589 nm lies above the direct gap, so the index there is the real part of a complex one, which we haven't tested and which can change fast with the wavelength. The mean index doesn't rise from 656 nm to 486, where it is 3.88 and 3.85, so it has no Abbe number.", "Sunlight (AM1.5G) offers 33.8 mA/cm² above the band gap of 1.38 eV, of which a film 500 nm thick on a mirror, with no reflection at its front, absorbs 23.4 by direct transitions. With only the radiative loss of a perfect absorber with that gap, a film's efficiency would be 23.1%.", "The remaining notes are on the crystal's structure and ground state.", "At its size, the gap in r²SCAN+rVV10 is typically 20 to 40% too narrow, by our tests, and can be under half the real one."]}, "run_times": {"this_property": ["HSE06 single point with band energies (11 atoms, 60 k-points, bands at 10 k-points): 38 s on 32 vCPUs (AMD EPYC).", "r²SCAN+rVV10 single point with independent-particle optics (11 atoms, 60 k-points, 144 bands, k·p interpolation between the k-points): 35 s on 16 vCPUs (AMD EPYC).", "r²SCAN+rVV10 single point with independent-particle optics (11 atoms, 60 k-points, 1 k-point for the optics, 23 empty bands): 25 s on 16 vCPUs (AMD EPYC).", "Together these used 36 vCPU-minutes."]}}